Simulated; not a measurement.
{"formula": "Ni15PdAl4", "space_group": "P4/mmm", "property": "electric field gradients and quadrupole couplings", "method": {"name": "r²SCAN", "program": "our DFT code", "known_error": "In our tests on 74 crystals, none a known magnet or with a U, 83 quadrupole couplings lay typically 10% from the measured ones, but small ones can be far off, and in four salts with nearly degenerate d orbitals Fe's Mössbauer splittings were mostly 1.6 to 3 times too large."}, "notes": ["The gradients are for atoms at rest. Vzz is the tensor's principal value of largest size. A coupling is the size of eQVzz/h, for the isotope's tabulated quadrupole moment Q (Stone, IAEA, INDC(NDS)-0833, 2021). A site's number counts its element's sites in the structure's order.", "The gradient at Pd is what is left of large parts that cancel. In our repeats of gradients over 0.3 × 10²¹ V/m² that passed our other checks, our DFT code's and VASP's sizes differed by over a quarter at 3 of 36 sites of Pd and 12 of 55 of Pt.", "The gradients are those of the magnetic state, whose order, uneven filling of the orbitals or slight distortion can give a site a gradient or an asymmetry that the structure's symmetry forbids. Where it makes a site's atoms differ, the largest is given. An NQR line leaves out the hyperfine field of that order, which would split it.", "The remaining notes are on the crystal's structure and ground state.", "r²SCAN can give a metal moments that are too large, or that the real one lacks, and can choose the wrong order."], "caution": "Some of these results are doubtful; see the notes after them.", "values": {"sites": {"Ni1": {"Vzz_1e21_V_per_m2": 0.8, "asymmetry": 0.0, "isotope": "61Ni", "quadrupole_coupling_size_MHz": 3.14, "highest_NQR_line_MHz": 1.57}, "Ni2": {"Vzz_1e21_V_per_m2": -1.52, "asymmetry": 0.07, "isotope": "61Ni", "quadrupole_coupling_size_MHz": 5.96, "highest_NQR_line_MHz": 2.98}, "Ni3": {"Vzz_1e21_V_per_m2": -1.21, "asymmetry": 0.0, "isotope": "61Ni", "quadrupole_coupling_size_MHz": 4.75, "highest_NQR_line_MHz": 2.37}, "Ni4": {"Vzz_1e21_V_per_m2": -1.43, "asymmetry": 0.0, "isotope": "61Ni", "quadrupole_coupling_size_MHz": 5.61, "highest_NQR_line_MHz": 2.8}, "Ni5": {"Vzz_1e21_V_per_m2": 1.13, "asymmetry": 0.83, "isotope": "61Ni", "quadrupole_coupling_size_MHz": 4.42, "highest_NQR_line_MHz": 2.45}, "Ni6": {"Vzz_1e21_V_per_m2": -1.7, "asymmetry": 0.11, "isotope": "61Ni", "quadrupole_coupling_size_MHz": 6.65, "highest_NQR_line_MHz": 3.33}, "Pd": {"Vzz_1e21_V_per_m2": -1.33, "asymmetry": 0.0, "isotope": "105Pd", "quadrupole_coupling_size_MHz": 21.2, "highest_NQR_line_MHz": 6.35}, "Al1": {"Vzz_1e21_V_per_m2": -0.14, "asymmetry": 0.0, "Vzz_axis": "along c", "isotope": "27Al", "quadrupole_coupling_size_MHz": 0.503, "highest_NQR_line_MHz": 0.151}, "Al2": {"Vzz_1e21_V_per_m2": 0.03}}}, "structure": {"cell": {"a": 3.547, "c": 17.68}, "sites": [["Ni", "1a", 0, 0, 0], ["Ni", "2e", 0, 0.5, 0.5], ["Ni", "2g", 0, 0, 0.2028], ["Ni", "2g", 0, 0, 0.4009], ["Ni", "4i", 0, 0.5, 0.1043], ["Ni", "4i", 0, 0.5, 0.3019], ["Pd", "1c", 0.5, 0.5, 0], ["Al", "2h", 0.5, 0.5, 0.2035], ["Al", "2h", 0.5, 0.5, 0.4013]], "relaxed_in": "r²SCAN", "starting_structure": "a calculated one from the Alexandria database"}, "ground_state": {"method": "r²SCAN", "program": "our DFT code", "energy_above_hull_meV_per_atom": 39, "magnetic_order": "ferromagnetic"}, "notes_on_the_results": {"notes": ["At Al2, a coarser mesh of k-points changes the gradient by 47%.", "By Löwdin's projections, Al1's p orbital along the axis of Vzz holds 0.88 electrons, and the two across it 0.86 each on average; Al2's p orbital along the axis of Vzz holds 0.84 electrons, and the two across it 0.84 each on average. These counts move charge from anions to cations, so they compare only between sites with like neighbours, and to about 0.03 electron. In our tests an imbalance of under 0.2 electron followed the gradient poorly.", "The gradient at Ni1, Ni2, Ni3, Ni4, Ni5 and Ni6 is less sure than the known error says. In our repeats of gradients over 0.3 × 10²¹ V/m² that passed our other checks, our DFT code's and VASP's sizes differed by over a quarter at 17 of 48 sites of Ni and 12 of 44 of Ir, against 4% of all others.", "At Ni1, Ni2, Ni3, Ni4, Ni5, Ni6 and Pd, a coarser mesh of k-points may change the gradient by up to a quarter, or by 0.04 × 10²¹ V/m² where it is small.", "At Al2 the asymmetry comes out as 0.00, with Vzz along c, and 27Al's coupling and highest NQR line as 0.092 and 0.027 MHz. Only Vzz is given as a value, and it shows only that the gradient is near zero, since in a metal so small a one may be mostly the k-mesh's noise.", "Where the asymmetry is near 1, Vzz's sign and axis say little."]}, "run_times": {"this_property": ["Our DFT code, r²SCAN single point with electric field gradients, 2 runs (20 atoms, spin-polarised): 44 s (392 k-points) and 3.1 min (900 k-points) on 16 vCPUs.", "Our DFT code, r²SCAN single point (20 atoms, 1,014 k-points, spin-polarised): 3.2 min on 16 vCPUs (Intel Xeon).", "Together these used 1.9 vCPU-hours."]}}